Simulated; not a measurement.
{"formula": "PtGeSeS2", "space_group": "C2/m", "property": "lattice thermal conductivity", "of": {"temperature_K": 300}, "method": {"name": "the phonons' Boltzmann equation with three-phonon, four-phonon and isotope scattering, and wave-like tunnelling between branches, on forces from r²SCAN+rVV10", "program": "The DFT code, phono3py 4.13 and FourPhonon 1.3, with our own scripts for the force constants", "known_error": "In our test of r²SCAN+rVV10 near 300 K on 14 crystals of layers or chains, and none of molecules, it was typically a factor of 1.4 from the measured value, and mostly too high."}, "notes": ["Se and S are ordered here on sites with like surroundings, over which a real sample may mix them at random. The conductivity is the ordered model's. Scattering by disorder is left out, so the disordered alloy's may be several times lower, above all where it mixes unlike masses.", "The conductivity is a mean over directions, for the perfect lattice as it is at 0 K, whether or not that survives to this temperature.", "The force constants were fitted to the forces in 142 randomly displaced supercells, with Born charges found by perturbation theory with r²SCAN.", "Across weak bonds the value is the least sure: in three layered crystals, other random supercells moved it by 11 to 24%, and the ratio of the best direction to the worst by up to 37%.", "The strongest bonds set the cubic forces' share, which says little of a loosely held atom.", "The carriers' medians are weighted by the heat that each mode carries, and that of the free path needn't be the product of the other two. These medians follow whichever modes still carry the heat, so more scattering can raise them.", "The carriers' speed along a direction is only its part that way, and the figures that name no direction are of the mean.", "Branches are counted from the lowest at each wavevector.", "The phonons' mesh has 1,190 wavevectors, and a listed mode's share of the heat is that of all its equivalent wavevectors together. The modes nearest Γ also stand for the longer waves that the mesh misses, so their shares, and those of the lowest frequencies, depend on the mesh.", "The grains' walls are taken to scatter every phonon. The values by axis within one grain include tunnelling.", "An element's sites are numbered in the order in which the structure lists them.", "Wavevectors q are in the reciprocal axes of the conventional cell.", "The values leave out spin–orbit coupling.", "The remaining notes are on the crystal's structure and ground state.", "The gap in r²SCAN+rVV10 is typically 20 to 30% too narrow, by our tests."], "values": {"conductivity_W_per_m_K": 16, "conductivity_by_axis_W_per_m_K": {"a": 2.0, "b": 46, "c": 1.6}, "principal_conductivities_W_per_m_K": [1.6, 2.0, 46], "isotopically_pure_conductivity_W_per_m_K": 17, "conductivity_in_100_nm_grains_W_per_m_K": 8.5, "conductivity_by_axis_within_one_100_nm_grain_W_per_m_K": {"a": 1.1, "b": 24, "c": 0.91}, "frequency_below_which_heat_is_carried_in_100_nm_grains_cm-1": {"50%": 65, "90%": 133}, "percent_of_heat_by_the_lowest_three_branches_in_100_nm_grains": 41, "lattice_thermal_diffusivity_mm2_per_s": 9.9, "isochoric_heat_capacity_MJ_per_m3_K": 1.65, "heat_carriers": {"median_free_path_nm": 86, "median_speed_km_per_s": 2.6, "median_lifetime_ps": 31, "percent_of_heat_capacity_that_carries_half_the_heat": 3.5}, "heat_carriers_along_the_best_direction": {"median_speed_km_per_s": 2.6, "median_lifetime_ps": 30, "percent_of_heat_capacity_that_carries_half_the_heat": 3.1}, "heat_carriers_along_the_worst_direction": {"median_speed_km_per_s": 0.92, "median_lifetime_ps": 54, "percent_of_heat_capacity_that_carries_half_the_heat": 0.28}, "frequency_below_which_heat_is_carried_cm-1": {"50%": 57, "90%": 113}, "percent_of_heat_by_frequency_cm-1": {"0 to 40": 31, "40 to 60": 26, "60 to 80": 19, "80 to 100": 10, "100 to 120": 6, "120 to 140": 3, "140 to 160": 3, "over 160": 3}, "percent_of_heat_by_branch": {"1": 11, "2": 21, "3": 20, "4": 7, "5": 8, "6": 10, "7 to 30": 24}, "modes_that_carry_the_most_heat": [{"branch": 3, "at": "q = (1/5, 1/17, 0)", "equivalent_wavevectors": 4, "frequency_cm-1": 29, "speed_km_per_s": 4.7, "lifetime_ps": 120, "percent_of_heat": 2.0}, {"branch": 3, "at": "q = (0, 1/17, 0)", "equivalent_wavevectors": 2, "frequency_cm-1": 28, "speed_km_per_s": 4.8, "lifetime_ps": 160, "percent_of_heat": 1.9}, {"branch": 3, "at": "q = (1/5, 1/17, −1/7)", "equivalent_wavevectors": 4, "frequency_cm-1": 29, "speed_km_per_s": 4.5, "lifetime_ps": 100, "percent_of_heat": 1.6}, {"branch": 3, "at": "q = (0, 1/17, 1/7)", "equivalent_wavevectors": 4, "frequency_cm-1": 30, "speed_km_per_s": 4.4, "lifetime_ps": 83, "percent_of_heat": 1.2}, {"branch": 3, "at": "q = (2/5, 1/17, −1/7)", "equivalent_wavevectors": 4, "frequency_cm-1": 30, "speed_km_per_s": 4.2, "lifetime_ps": 84, "percent_of_heat": 0.9}, {"branch": 3, "at": "q = (2/5, 1/17, 0)", "equivalent_wavevectors": 4, "frequency_cm-1": 30, "speed_km_per_s": 4.1, "lifetime_ps": 65, "percent_of_heat": 0.6}, {"branch": 3, "at": "q = (1/5, 1/17, 1/7)", "equivalent_wavevectors": 4, "frequency_cm-1": 31, "speed_km_per_s": 4.1, "lifetime_ps": 60, "percent_of_heat": 0.6}, {"branch": 3, "at": "q = (1/5, 1/17, −2/7)", "equivalent_wavevectors": 4, "frequency_cm-1": 32, "speed_km_per_s": 3.8, "lifetime_ps": 54, "percent_of_heat": 0.5}], "heat_capacity_weighted_anharmonic_linewidth_percent_of_frequency": 0.59, "cubic_forces_at_classical_thermal_displacements_percent_of_harmonic": 16, "four_phonon_percent_of_heat_carrying_phonons_scattering": 10, "tunnelling_percent_of_conductivity": 0}, "structure": {"cell": {"a": 14.471, "b": 3.525, "c": 9.417, "beta": 109.75}, "sites": [["Pt", "4i", 0.1224, 0, 0.4894], ["Ge", "4i", 0.4201, 0, 0.1913], ["Se", "4i", 0.4051, 0, 0.6986], ["S", "4i", 0.1271, 0, 0.9644], ["S", "4i", 0.3278, 0, 0.3407]], "relaxed_in": "r²SCAN+rVV10", "starting_structure": "a calculated one from the Open Quantum Materials Database"}, "ground_state": {"method": "r²SCAN+rVV10", "program": "dft", "energy_above_hull_meV_per_atom": 78, "magnetic_order": "none"}, "notes_on_the_results": {"notes": ["The direction of the lowest principal value lies 3° from the normal to a and b.", "The conductivity would be 16% higher without four-phonon scattering, and 20% lower in the relaxation-time approximation.", "Our own correction for the longest sound waves, which phono3py's mesh samples poorly, gives 4% of the conductivity.", "By the fitted force constants, the lowest optical mode at Γ is 39 cm⁻¹, with 46% of its kinetic energy on Pt, 22% on Se, 17% on S and 14% on Ge; and the lowest mode of the waves that double the cell, at q = (0, 0, 1/2), is 17 cm⁻¹, with 32% of its kinetic energy on Ge, 29% on S (20% on S1), 27% on Se and 12% on Pt. Under 40 cm⁻¹ the fit can be off by tens of cm⁻¹, and can hide a weak instability. A mode can be low because its atoms are heavy, so these shares needn't show which atom is held most loosely.", "A separate calculation of its harmonic spectrum, by frozen waves, found no imaginary mode at its own wavevectors."]}, "run_times": {"this_property": ["Drawing of randomly displaced supercells: 2 s on 4 vCPUs (Intel Xeon).", "r²SCAN+rVV10 single point, 128 runs: from 7 s (30 atoms, 10 k-points) to 30 s (50 atoms, 18 k-points) on 16 vCPUs (AMD EPYC), summing to 29 min.", "r²SCAN+rVV10 single point, 18 runs (30 atoms, 2×2×2 k-mesh): 18 to 29 s each on 4 vCPUs (AMD EPYC), summing to 6.8 min.", "r²SCAN DFPT permittivity and Born charges with their ground state (10 atoms, 108 k-points, further k-points of its own for the field's response): 38 s on 16 vCPUs (AMD EPYC).", "phono3py and FourPhonon, phonon Boltzmann transport with three-phonon scattering and randomly sampled four-phonon processes, after a fit of force constants to given forces (10 atoms, 1,190 three-phonon q-points): 9.4 min on 16 vCPUs (AMD EPYC).", "Together these used 11 vCPU-hours."]}}